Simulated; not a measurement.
{"formula": "Bi2NiTiO6", "space_group": "P2_1/c", "property": "Bader charges", "method": {"name": "r²SCAN+U (U = 2.4 eV on Ni and 1.4 eV on Ti), with Bader's analysis of the density", "program": "our DFT code", "known_error": "In our tests on over 100 crystals, our DFT code's and VASP's mean charges of an element differed by 0.01 e in the median, and by about 0.3 e at most, in perchlorates, where our DFT code's match a calculation with all the electrons."}, "notes": ["A Bader charge is not an oxidation state: in a salt it's usually smaller, and in an alloy it also counts how the atoms share the space.", "Our own script averages the atoms' charges, and gives any maximum of the density on a bond between two like atoms of a non-metal or metalloid to those atoms.", "The values leave out spin–orbit coupling.", "The remaining notes are on the crystal's structure and ground state.", "In our tests on oxides of divalent Mn or Ni, the gap in r²SCAN with a U was mostly too narrow, by up to 1.8 eV.", "With spin–orbit coupling a gap in r²SCAN+U is usually too narrow, so it needn't be nearer the real one than the gap without.", "r²SCAN+U can choose the wrong magnetic order, or give one to a crystal that really has none."], "caution": "The crystal's structure or ground state is in some doubt; see the notes after the results.", "structure": {"cell": {"a": 5.427, "b": 5.673, "c": 9.455, "beta": 124.51}, "sites": [["Bi", "4e", 0.2405, 0.0498, 0.7491], ["Ni", "2a", 0, 0, 0], ["Ti", "2d", 0.5, 0, 0.5], ["O", "4e", 0.1563, 0.1886, 0.4551], ["O", "4e", 0.2675, 0.7074, 0.4515], ["O", "4e", 0.3542, 0.0294, 0.2558]], "relaxed_in": "r²SCAN+U (U = 2.4 eV on Ni and 1.4 eV on Ti)", "starting_structure": "a calculated one from the Alexandria database"}, "values": {"mean_charges_e": {"Bi": 1.98, "Ni": 1.34, "Ti": 2.35, "O": -1.28}, "mean_basin_volumes_Å3": {"Bi": 16.4, "Ni": 8.7, "Ti": 6.8, "O": 12.0}}, "ground_state": {"method": "r²SCAN+U", "program": "our DFT code", "energy_above_hull_meV_per_atom": 37, "magnetic_order": "antiferromagnetic"}, "notes_on_the_results": {"notes": ["The remaining notes are on the crystal's structure and ground state.", "The ground state's band edges weren't searched for again with spin–orbit coupling, so its gap with that may be too wide."]}, "run_times": {"this_property": ["Our DFT code, r²SCAN+U single point with Bader charges (40 atoms, 96 k-points, spin-polarised): 91 s on 16 vCPUs (AMD EPYC)."]}}